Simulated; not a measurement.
{"formula": "Y2Co(SO4)2(TeO3)2", "space_group": "P-1", "property": "infrared spectrum", "method": {"name": "r²SCAN+U (U = 2.3 eV on Co), from the harmonic vibrations at Γ and the Born charges, with those charges from Berry phases, and with the electronic permittivity in HSE06", "program": "dft", "known_error": "In our tests of r²SCAN on 200 measured infrared and Raman lines of 41 crystals, half of the frequencies were within 1.6% and nine in ten within 7%, soft ones worst, but no intensity was compared with a measurement; none of those tests was on a magnet."}, "notes": ["In our tests HSE06's electronic permittivity was 5% below the measured one in MnO, and 7 to 25% below PBEsol+U's in four oxides.", "By symmetry, the optical modes are 30Ag, seen in Raman spectra alone; and 30Au, seen in infrared spectra alone.", "Only a few kinds of bond are examined in naming a mode's motion, so it may also stretch others.", "The lines are at their harmonic, transverse frequencies. Stability away from Γ wasn't calculated. Intensities are areas, averaged over directions and for a mole of the formula as it's written. A relative one has the largest as 100, and is null where symmetry forbids the line. Only the main shares of the kinetic energy are given.", "The values leave out spin–orbit coupling.", "The remaining notes are on the crystal's structure and ground state.", "In our tests on oxides, the gap in r²SCAN with a U missed measured ones by 0.5 eV on average, and was about as often too wide as too narrow.", "r²SCAN+U can choose the wrong magnetic order, or give one to a crystal that really has none."], "caution": "Some of these results are doubtful; see the notes after them.", "structure": {"cell": {"a": 5.264, "b": 7.811, "c": 8.091, "alpha": 64.54, "beta": 72.82, "gamma": 85.86}, "sites": [["Y", "2i", 0.0813, 0.2517, 0.5181], ["Co", "1a", 0, 0, 0], ["Te", "2i", 0.5156, 0.2731, 0.8386], ["S", "2i", 0.2332, 0.7548, 0.7488], ["O", "2i", 0.0929, 0.5943, 0.7552], ["O", "2i", 0.1301, 0.7748, 0.929], ["O", "2i", 0.1796, 0.9254, 0.5859], ["O", "2i", 0.2498, 0.5612, 0.3963], ["O", "2i", 0.2526, 0.9228, 0.169], ["O", "2i", 0.276, 0.1942, 0.7491], ["O", "2i", 0.4789, 0.2711, 0.2865]], "relaxed_in": "r²SCAN+U (U = 2.3 eV on Co)", "starting_structure": "a calculated one from the Materials Cloud three-dimensional crystals database, as copied in the data set Massive Atomic Diversity"}, "values": {"infrared_active_lines": 30, "strongest_line_cm-1": 1161, "its_intensity_km_per_mol": 2262, "total_intensity_km_per_mol": 14575, "highest_polar_longitudinal_frequency_cm-1": 1227, "lines": [{"frequency_cm-1": 68, "symmetry": "Ag", "relative_intensity": null, "raman_active": true, "kinetic_energy": "O 65%, Y 16%"}, {"frequency_cm-1": 91, "symmetry": "Ag", "relative_intensity": null, "raman_active": true, "kinetic_energy": "Te 61%, O 21%, Y 15%"}, {"frequency_cm-1": 93, "symmetry": "Au", "relative_intensity": 0, "raman_active": false, "kinetic_energy": "O 63%"}, {"frequency_cm-1": 102, "symmetry": "Ag", "relative_intensity": null, "raman_active": true, "kinetic_energy": "Te 70%, O 19%"}, {"frequency_cm-1": 110, "symmetry": "Au", "relative_intensity": 2, "raman_active": false, "kinetic_energy": "Te 44%, O 28%, Y 16%"}, {"frequency_cm-1": 125, "symmetry": "Ag", "relative_intensity": null, "raman_active": true, "kinetic_energy": "O 59%, Y 21%, Te 17%"}, {"frequency_cm-1": 129, "symmetry": "Au", "relative_intensity": 2, "raman_active": false, "kinetic_energy": "O 60%, Y 19%"}, {"frequency_cm-1": 143, "symmetry": "Ag", "relative_intensity": null, "raman_active": true, "kinetic_energy": "O 54%, Te 29%"}, {"frequency_cm-1": 150, "symmetry": "Au", "relative_intensity": 4, "raman_active": false, "kinetic_energy": "O 36%, Y 34%, Co 16%"}, {"frequency_cm-1": 151, "symmetry": "Ag", "relative_intensity": null, "raman_active": true, "kinetic_energy": "O 60%, S 21%", "motion": "shifts SO₄ groups"}, {"frequency_cm-1": 158, "symmetry": "Ag", "relative_intensity": null, "raman_active": true, "kinetic_energy": "O 61%, Y 18%, Te 17%"}, {"frequency_cm-1": 162, "symmetry": "Au", "relative_intensity": 2, "raman_active": false, "kinetic_energy": "Co 36%, Te 29%, O 26%"}, {"frequency_cm-1": 171, "symmetry": "Au", "relative_intensity": 5, "raman_active": false, "kinetic_energy": "O 67%, Y 16%"}, {"frequency_cm-1": 177, "symmetry": "Au", "relative_intensity": 15, "raman_active": false, "kinetic_energy": "O 51%, Y 21%, Co 16%"}, {"frequency_cm-1": 185, "symmetry": "Ag", "relative_intensity": null, "raman_active": true, "kinetic_energy": "O 43%, Y 43%"}, {"frequency_cm-1": 185, "symmetry": "Ag", "relative_intensity": null, "raman_active": true, "kinetic_energy": "O 42%, Y 38%"}, {"frequency_cm-1": 191, "symmetry": "Au", "relative_intensity": 3, "raman_active": false, "kinetic_energy": "O 65%, Co 26%"}, {"frequency_cm-1": 195, "symmetry": "Ag", "relative_intensity": null, "raman_active": true, "kinetic_energy": "O 50%, Y 24%, S 18%", "motion": "shifts SO₄ groups"}, {"frequency_cm-1": 197, "symmetry": "Au", "relative_intensity": 11, "raman_active": false, "kinetic_energy": "O 61%, Te 15%"}, {"frequency_cm-1": 211, "symmetry": "Au", "relative_intensity": 18, "raman_active": false, "kinetic_energy": "O 57%, Y 17%, Co 16%"}, {"frequency_cm-1": 211, "symmetry": "Ag", "relative_intensity": null, "raman_active": true, "kinetic_energy": "Y 46%, O 46%"}, {"frequency_cm-1": 230, "symmetry": "Ag", "relative_intensity": null, "raman_active": true, "kinetic_energy": "O 96%"}, {"frequency_cm-1": 231, "symmetry": "Au", "relative_intensity": 16, "raman_active": false, "kinetic_energy": "O 40%, Y 31%, Co 21%"}, {"frequency_cm-1": 235, "symmetry": "Ag", "relative_intensity": null, "raman_active": true, "kinetic_energy": "O 65%, Y 28%"}, {"frequency_cm-1": 255, "symmetry": "Au", "relative_intensity": 28, "raman_active": false, "kinetic_energy": "O 44%, Co 26%, Y 26%"}, {"frequency_cm-1": 256, "symmetry": "Au", "relative_intensity": 0, "raman_active": false, "kinetic_energy": "O 59%, Y 19%"}, {"frequency_cm-1": 271, "symmetry": "Au", "relative_intensity": 16, "raman_active": false, "kinetic_energy": "O 58%, Co 32%"}, {"frequency_cm-1": 272, "symmetry": "Ag", "relative_intensity": null, "raman_active": true, "kinetic_energy": "O 71%, Y 15%"}, {"frequency_cm-1": 296, "symmetry": "Au", "relative_intensity": 18, "raman_active": false, "kinetic_energy": "O 66%, Co 20%"}, {"frequency_cm-1": 309, "symmetry": "Ag", "relative_intensity": null, "raman_active": true, "kinetic_energy": "O 93%"}, {"frequency_cm-1": 371, "symmetry": "Ag", "relative_intensity": null, "raman_active": true, "kinetic_energy": "O 92%"}, {"frequency_cm-1": 377, "symmetry": "Au", "relative_intensity": 9, "raman_active": false, "kinetic_energy": "O 92%"}, {"frequency_cm-1": 413, "symmetry": "Au", "relative_intensity": 7, "raman_active": false, "kinetic_energy": "O 91%"}, {"frequency_cm-1": 417, "symmetry": "Ag", "relative_intensity": null, "raman_active": true, "kinetic_energy": "O 96%"}, {"frequency_cm-1": 426, "symmetry": "Au", "relative_intensity": 9, "raman_active": false, "kinetic_energy": "O 94%", "motion": "bends SO₄ groups"}, {"frequency_cm-1": 435, "symmetry": "Ag", "relative_intensity": null, "raman_active": true, "kinetic_energy": "O 98%", "motion": "bends SO₄ groups"}, {"frequency_cm-1": 456, "symmetry": "Ag", "relative_intensity": null, "raman_active": true, "kinetic_energy": "O 94%"}, {"frequency_cm-1": 474, "symmetry": "Au", "relative_intensity": 30, "raman_active": false, "kinetic_energy": "O 84%"}, {"frequency_cm-1": 483, "symmetry": "Au", "relative_intensity": 2, "raman_active": false, "kinetic_energy": "O 98%", "motion": "bends SO₄ groups"}, {"frequency_cm-1": 483, "symmetry": "Ag", "relative_intensity": null, "raman_active": true, "kinetic_energy": "O 99%", "motion": "bends SO₄ groups"}, {"frequency_cm-1": 586, "symmetry": "Au", "relative_intensity": 9, "raman_active": false, "kinetic_energy": "O 76%, S 23%", "motion": "bends SO₄ groups"}, {"frequency_cm-1": 593, "symmetry": "Ag", "relative_intensity": null, "raman_active": true, "kinetic_energy": "O 76%, S 24%", "motion": "bends SO₄ groups"}, {"frequency_cm-1": 597, "symmetry": "Au", "relative_intensity": 12, "raman_active": false, "kinetic_energy": "O 77%, S 22%", "motion": "bends SO₄ groups"}, {"frequency_cm-1": 600, "symmetry": "Ag", "relative_intensity": null, "raman_active": true, "kinetic_energy": "O 79%, S 21%", "motion": "bends SO₄ groups"}, {"frequency_cm-1": 634, "symmetry": "Au", "relative_intensity": 68, "raman_active": false, "kinetic_energy": "O 90%", "motion": "stretches Te–O"}, {"frequency_cm-1": 647, "symmetry": "Ag", "relative_intensity": null, "raman_active": true, "kinetic_energy": "O 90%", "motion": "stretches Te–O"}, {"frequency_cm-1": 660, "symmetry": "Au", "relative_intensity": 16, "raman_active": false, "kinetic_energy": "O 75%, S 23%", "motion": "bends SO₄ groups"}, {"frequency_cm-1": 661, "symmetry": "Ag", "relative_intensity": null, "raman_active": true, "kinetic_energy": "O 77%, S 22%", "motion": "bends SO₄ groups"}, {"frequency_cm-1": 698, "symmetry": "Au", "relative_intensity": 54, "raman_active": false, "kinetic_energy": "O 91%", "motion": "stretches Te–O"}, {"frequency_cm-1": 710, "symmetry": "Ag", "relative_intensity": null, "raman_active": true, "kinetic_energy": "O 91%", "motion": "stretches Te–O"}, {"frequency_cm-1": 763, "symmetry": "Au", "relative_intensity": 22, "raman_active": false, "kinetic_energy": "O 94%", "motion": "stretches Te–O"}, {"frequency_cm-1": 778, "symmetry": "Ag", "relative_intensity": null, "raman_active": true, "kinetic_energy": "O 94%", "motion": "stretches Te–O"}, {"frequency_cm-1": 997, "symmetry": "Au", "relative_intensity": 16, "raman_active": false, "kinetic_energy": "O 93%", "motion": "stretches S–O"}, {"frequency_cm-1": 1009, "symmetry": "Ag", "relative_intensity": null, "raman_active": true, "kinetic_energy": "O 98%", "motion": "stretches S–O symmetrically"}, {"frequency_cm-1": 1063, "symmetry": "Au", "relative_intensity": 53, "raman_active": false, "kinetic_energy": "O 65%, S 35%", "motion": "stretches S–O antisymmetrically"}, {"frequency_cm-1": 1094, "symmetry": "Ag", "relative_intensity": null, "raman_active": true, "kinetic_energy": "O 59%, S 40%", "motion": "stretches S–O antisymmetrically"}, {"frequency_cm-1": 1131, "symmetry": "Au", "relative_intensity": 96, "raman_active": false, "kinetic_energy": "O 57%, S 43%", "motion": "stretches S–O antisymmetrically"}, {"frequency_cm-1": 1136, "symmetry": "Ag", "relative_intensity": null, "raman_active": true, "kinetic_energy": "O 57%, S 43%", "motion": "stretches S–O antisymmetrically"}, {"frequency_cm-1": 1148, "symmetry": "Ag", "relative_intensity": null, "raman_active": true, "kinetic_energy": "O 56%, S 44%", "motion": "stretches S–O antisymmetrically"}, {"frequency_cm-1": 1161, "symmetry": "Au", "relative_intensity": 100, "raman_active": false, "kinetic_energy": "O 55%, S 45%", "motion": "stretches S–O antisymmetrically"}]}, "ground_state": {"method": "r²SCAN+U", "program": "dft", "energy_above_hull_meV_per_atom": 0, "magnetic_order": "ferromagnetic", "kind_of_order_is_decided_in_this_method": false}, "notes_on_the_results": {"notes": ["The second strongest line, at 1131 cm⁻¹, is 96% as strong as the strongest, so a small error could make them change places.", "The Born charges, as means over directions and each element's atoms, are 4.09 for Y, 2.25 for Co, 3.40 for Te, 3.84 for S and −1.78 for O. A line's dipole needn't follow from the mean Born charges, since their principal values run from 2.34 to 4.09 for Te and from −3.37 to −0.89 for O.", "The remaining notes are on the crystal's structure and ground state.", "The magnetic order is undecided, since the lowest states are too close to rank with confidence."]}, "run_times": {"this_property": ["r²SCAN+U finite-difference Γ-point phonons with their ground state (21 atoms, 45 k-points, spin-polarised): 54 min on 16 vCPUs (AMD EPYC).", "r²SCAN+U single point with Berry-phase polarisation, 64 runs (21 atoms, 45 k-points, spin-polarised): 66 s to 2.5 min each on 16 vCPUs (AMD EPYC), summing to 1.8 h.", "HSE06 single point (21 atoms, 12 k-points, spin-polarised): 3.9 min on 16 vCPUs (AMD EPYC).", "HSE06 DFPT permittivity and Born charges with their ground state (21 atoms, 12 k-points, spin-polarised): 15 min on 16 vCPUs (AMD EPYC).", "Together these used 48 vCPU-hours."]}}